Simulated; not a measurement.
{"formula": "Ca2HgAs2", "space_group": "Cmc2_1", "property": "relaxed structure and formation energy", "method": {"name": "r²SCAN+rVV10", "program": "our DFT code"}, "notes": ["A learned potential took the relaxation's first steps, and DFT finished it. No distortion of lower symmetry was looked for, except any that an order of spins or orbitals brings, so the crystal may be unstable against one.", "The values with spin–orbit coupling rest on a further run, with no atom moved. All the others leave it out. In our tests on six compounds, our DFT code and VASP differed by 0.01 eV per atom on average in the coupling's effect on the formation energy.", "The hull is built from a list of measured and predicted phases of these elements, in the same method. Most of those were relaxed by a learned potential and then loosely by DFT, which in a few left the potential's cell as it was.", "A label such as Ca1 counts that element's sites, in the structure's order.", "Our list of phases has no other structure of this formula, so none was compared.", "Without spin–orbit coupling, a narrow gap in r²SCAN+rVV10 of a compound of Sb, Te, Hg or Tl can be too wide as well as too narrow."], "caution": "Some of these results are doubtful; see the notes after them.", "values": {"formation_energy_eV_per_atom": -1.033, "energy_above_hull_meV_per_atom": 0, "cohesive_energy_eV_per_atom": 3.29, "band_gap_eV": 0.64, "gap_is_direct": true, "least_direct_gap_eV": 0.64, "density_g_per_cm3": 5.74, "volume_Å3_per_atom": 24.9, "magnetic_order": "none", "formation_energy_with_spin_orbit_eV_per_atom": -1.05, "band_gap_with_spin_orbit_eV": 0.61, "least_direct_gap_with_spin_orbit_eV": 0.61, "dimensions_of_bonding": 3, "is_polar": true, "nearest_neighbours_Å": {"Hg–As": 2.66, "Ca–As": 2.92}, "neighbours": {"Ca1": "5 As (1 at 2.92, 2 at 3.00 and 2 at 3.07 Å) and 4 Hg (2 at 3.25 and 2 at 3.38 Å)", "Ca2": "5 As (2 at 2.94 and 3 at 3.09 Å) [CaAs₅ square pyramid]", "Hg": "4 As (2 at 2.66, 1 at 2.75 and 1 at 2.85 Å) and 4 Ca (2 at 3.25 and 2 at 3.38 Å) [HgAs₄ tetrahedron, angles 96 to 113°]", "As1": "2 Hg at 2.66 Å and 4 Ca (1 at 2.92, 2 at 2.94 and 1 at 3.09 Å)", "As2": "2 Hg at 2.75 and 2.85 Å and 6 Ca (2 at 3.00, 2 at 3.07 and 2 at 3.09 Å)"}, "shortest_distances_of_other_pairs_Å": {"Ca–Ca": 3.67}, "lowest_mixture_of_other_formulas": [{"formula": "CaAs", "space_group": "P-62m", "share_of_atoms": 0.8, "formation_energy_eV_per_atom": -1.292, "structure_is_from": "the Materials Project"}, {"formula": "Hg", "share_of_atoms": 0.2}], "energy_above_that_mixture_meV_per_atom": 0}, "structure": {"cell": {"a": 4.297, "b": 16.412, "c": 7.06}, "sites": [["Ca", "4a", 0, 0.0303, 0], ["Ca", "4a", 0, 0.1993, 0.3468], ["Hg", "4a", 0, 0.4007, 0.1673], ["As", "4a", 0, 0.1813, 0.7824], ["As", "4a", 0, 0.4335, 0.7853]], "relaxed_in": "r²SCAN+rVV10", "before_relaxation": {"source": "a calculated one, made by putting other elements into a structure from the Materials Project or the Crystallography Open Database and relaxing it with the learned potential PET-OMat", "space_group": "Cmc2_1", "cell": {"a": 4.372, "b": 16.571, "c": 7.109}, "sites": [["Ca", "4a", 0, 0.0303, 0], ["Ca", "4a", 0, 0.1989, 0.3487], ["Hg", "4a", 0, 0.3998, 0.1687], ["As", "4a", 0, 0.1826, 0.7862], ["As", "4a", 0, 0.4332, 0.7844]]}}, "notes_on_the_results": {"notes": ["With a gap as narrow as this crystal's, r²SCAN+rVV10 can put the wrong valley lowest, as it does in Ge.", "Through its 5 As, Ca1 shares edges with 6 Ca and 4 Hg, and corners with 11 Ca (Ca–As–Ca 119 to 141°) and 2 Hg. Through its 5 As, Ca2 shares edges with 4 Ca and 3 Hg, and corners with 11 Ca (Ca–As–Ca 95 to 141°) and 4 Hg. Through its 4 As, Hg shares edges with 7 Ca, and corners with 6 Ca and 4 Hg (Hg–As–Hg 108 to 118°).", "The formation energy is relative to fcc Ca, solid Hg and grey As.", "The relaxed crystal is itself among the listed phases, one built by analogy with a form of Ca₂CdAs₂.", "No moments survive from a start with parallel spins.", "The band gap is direct, at Γ."], "on_the_method": {"known_error": "On compounds with a large volume per atom in our tests, it missed measured formation enthalpies by 0.06 eV per atom and volumes by 1.7% on average. Its competing phases and elements may have used any of our builds. Put on one zero, their energies agreed within 0.13 meV per atom in nine of ten, but about one magnetic run in fifty ended in another state."}}, "run_times": {"relaxation_and_ground_state": ["Our DFT code, r²SCAN+rVV10 single point, 4 runs (10 atoms): from 13 s (48 k-points) to 56 s (192 k-points) on 4 vCPUs (Intel Xeon), summing to 1.9 min.", "Our DFT code, r²SCAN+rVV10 relaxation (10 atoms, 80 k-points, 6 steps): 34 s on 4 vCPUs (Intel Xeon 6975P-C).", "Our DFT code, r²SCAN+rVV10 single point with band energies, 2 runs (10 atoms, 120 k-points): 26 s (bands at 98 k-points) and 52 s (bands at 4 k-points) on 4 vCPUs (AMD EPYC).", "Our DFT code, r²SCAN+rVV10+SOC single point with band energies (10 atoms, 48 k-points, bands at 9 k-points): 1.7 min on 4 vCPUs (Intel Xeon Platinum 8124M).", "Together these used 22 vCPU-minutes."]}}